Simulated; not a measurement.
{"formula": "Pr2O2Se", "space_group": "P-3m1", "property": "elastic stiffness", "method": {"name": "r²SCAN, from the stresses under strains of about 1% with the atoms relaxed, at 0 K", "program": "our DFT code", "known_error": "In our tests of r²SCAN on semiconductors and insulators without moments, the bulk modulus was typically 6% from the measured one (167 crystals), and the shear modulus 4%, mostly too high (57)."}, "notes": ["The constants are the independent ones, in Voigt's notation, with x along a and y in the plane of a and b.", "The first three moduli are a polycrystal's, as Hill's means of Reuss's and Voigt's bounds, and they give the sound speeds and the Debye temperature. The hydrostatic bulk modulus is a single crystal's, in the limit of zero pressure. The minimum conductivity is Cahill's estimate of what vibrations alone would carry in the same solid fully disordered, at high temperature, and isn't the crystal's.", "An elastically stable crystal can still have unstable vibrations.", "With 4f held in the core, any softening from those electrons' order or their response to a strain is left out. In our tests on 19 such crystals of trivalent lanthanides, eight of them elements, the bulk modulus was typically 4% from the measured one.", "The remaining notes are on the crystal's structure and ground state.", "Pr is calculated as trivalent, with its 4f electrons held in the core, so their moment and levels are left out. Its PAW file is pslibrary's, regenerated with an added f projector that was set by agreement with VASP.", "Pr's filled 4f level can really lie above the anions' bands, and narrow the gap greatly.", "The gap in r²SCAN is usually too narrow, unless a real 4f level lies inside it."], "caution": "The crystal's structure or ground state is in some doubt; see the notes after the results.", "structure": {"cell": {"a": 4.047, "c": 7.104}, "sites": [["Pr", "2d", "1/3", "2/3", 0.288], ["O", "2d", "1/3", "2/3", 0.6256], ["Se", "1a", 0, 0, 0]], "relaxed_in": "r²SCAN", "starting_structure": "a measured one from the Crystallography Open Database"}, "values": {"bulk_modulus_GPa": 105, "shear_modulus_GPa": 55.2, "young_modulus_GPa": 141, "poisson_ratio": 0.28, "elastically_stable": true, "elastic_constants_GPa": {"C11": 172, "C12": 76.3, "C13": 68.2, "C33": 174, "C44": 64.9, "C14": -3.5}, "density_g_per_cm3": 6.47, "hydrostatic_bulk_modulus_GPa": 105, "bulk_modulus_bounds_GPa": [105, 105], "shear_modulus_bounds_GPa": [54.6, 55.8], "universal_anisotropy_index": 0.11, "bulk_over_shear_modulus": 1.9, "young_moduli_along_x_y_z_GPa": [128, 128, 137], "linear_compressibilities_along_x_y_z_per_TPa": [3.13, 3.13, 3.29], "longitudinal_sound_speed_km_per_s": 5.25, "transverse_sound_speed_km_per_s": 2.92, "mean_sound_speed_km_per_s": 3.25, "debye_temperature_K": 356, "minimum_lattice_thermal_conductivity_W_per_m_K": 0.83}, "measured": ["Measured: density 6.65 g/cm³ (hexagonal)."], "ground_state": {"method": "r²SCAN", "program": "our DFT code", "energy_above_hull_meV_per_atom": 0, "magnetic_order_without_4f_moments": "none"}, "notes_on_the_results": {"notes": ["The remaining notes are on the crystal's structure and ground state.", "Learned potentials relaxed some other structures of this formula and put them higher, and DFT didn't calculate them, so one may still be lower."]}, "run_times": {"this_property": ["Our DFT code, r²SCAN relaxation in a fixed cell for the elastic constants, 4 runs (5 atoms, 196 k-points, 4 steps): 15 to 16 s each on 4 vCPUs (AMD EPYC), summing to 61 s."]}}